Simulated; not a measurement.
{"material": "amorphous Si₆₀Al₃₂Zr₈ oxynitride with 51% N", "family": "silicate glasses and oxynitrides", "design": {"base": "Si", "second": "Al", "second_percent": 32, "third": "Zr", "third_percent": 8, "fourth": null, "fourth_percent": 0, "nitrogen": 51}, "nominal_atomic_percent": {"Al": 12.98, "N": 30.32, "O": 29.13, "Si": 24.33, "Zr": 3.24}, "method": "One cell of this glass, which learned potentials quenched from the melt and DFT then relaxed. One cell's values scatter about the glass's. Springs kept the hot anions from pairing. So fast a quench leaves more disorder than a real glass has, and the composition may really crystallise or unmix. VASP then calculated the cells in r²SCAN+rVV10 at one k-point, without spin. A cell counts as relaxed if no force is over 0.15 eV/Å. A learned potential proposes how the ions follow a strain or a field, and directions in which it slides are pinned. That can leave one cell's modulus a fifth too high. The moduli are Voigt's averages, an upper bound. Neighbours are counted within 1.32 times the cation's usual distance to its three nearest anions, and their means are over the cations. The mean bond length averages each kind of bond's median. The formation energy is from the elements' crystals and molecules, whose runs had their own cutoff and k-meshes, with no correction. The electrons' responses are plain r²SCAN's. The spectrum is of independent electrons on a finer mesh, with the empty bands raised by HSE06's shift. Tauc's line is fitted where α is 30,000 to 200,000 per cm, and no gap is given where it ends well below the cells' lowest transitions. The index is at 633 nm, from ε∞ in a finite field, with that spectrum's dispersion.", "check_against_measurements": {"summary": "Against measurements on dense films and bulk glasses of oxides and oxynitrides, this method's mean error, and its root-mean-square error in a change, were: density 1% low and 5% (45 cases); Young's modulus 18% low and 21% (29 cases); index 1% high and 3% (34 cases); dielectric constant κ 3% low and 37% (76 cases); Tauc gap 13% low and 23% (31 cases, and 1 with no value). Over amorphous materials of all sorts, they were 1% high and 2% for 50 bond lengths, and 1% high and 13% for 53 coordination numbers. No formation energy or thermal conductivity was compared.", "properties": {"density": {"bar": "met", "least_change_taken_as_resolved": "12%"}, "Young's modulus": {"bar": "missed, with an error in a change of 21% (23% among films), against a bar of 11% and 64% for predicting no change", "least_change_taken_as_resolved": "26%"}, "refractive index": {"bar": "missed, with an error in a change of 4.1% among films, against a bar of 3.5% and 19% for predicting no change", "least_change_taken_as_resolved": "7%"}, "dielectric constant κ": {"bar": "missed, with an error in a change of 37% (45% among films), against a bar of 15% and 90% for predicting no change", "least_change_taken_as_resolved": "45%"}, "Tauc gap": {"bar": "missed, with an error in a change of 23%, against a bar of 9% and 39% for predicting no change", "least_change_taken_as_resolved": "26%"}, "mean bond length": {"bar": "missed, with an error in a change of 2.7% among films, against a bar of 2% and 22% for predicting no change", "least_change_taken_as_resolved": "4%"}, "mean coordination number": {"bar": "missed, with an error in a change of 13% (15% among films), against a bar of 10% and 69% for predicting no change", "least_change_taken_as_resolved": "17%"}}}, "atoms_in_the_cell": {"Al": 12, "N": 30, "O": 29, "Si": 24, "Zr": 4}, "density_g_per_cm3": 3.182, "youngs_modulus_gpa": 146.437, "mean_coordination": 4.225, "mean_bond_length_angstrom": 1.797, "formation_energy_ev_per_atom": -2.059, "static_dielectric_constant": 9.259, "refractive_index": 1.884, "tauc_gap_ev": 4.007, "bulk_modulus_gpa": 116.828, "shear_modulus_gpa": 56.71, "electronic_dielectric_constant": 3.456, "hse06_gap_between_levels_at_gamma_ev": 3.677, "failures": [], "structure_from_the_learned_potential": {"cubic_cell_side_angstrom": 10.556, "positions_angstrom": {"Al": [[9.992, 1.579, 8.164], [3.259, 1.958, 10.446], [8.26, 4.572, 0.043], [0.964, 2.646, 5.708], [7.73, 9.834, 2.157], [9.258, 7.923, 4.476], [9.489, 0.262, 10.496], [5.175, 9.456, 3.862], [7.353, 7.412, 9.167], [2.407, 1.609, 7.545], [7.618, 10.432, 7.92], [1.503, 7.378, 8.068]], "N": [[7.037, 2.72, 4.922], [5.817, 6.474, 6.795], [6.528, 0.936, 8.868], [7.878, 0.753, 6.207], [6.415, 5.429, 4.146], [1.257, 5.958, 9.15], [6.038, 3.82, 2.428], [7.598, 8.094, 0.36], [3.663, 1.215, 8.811], [7.938, 0.429, 0.767], [5.151, 0.763, 4.169], [9.853, 2.022, 5.081], [10.083, 4.475, 0.107], [10.284, 7.242, 0.758], [2.033, 3.453, 10.115], [9.045, 8.364, 2.641], [0.17, 10.176, 1.178], [7.908, 5.671, 1.581], [7.945, 5.534, 8.903], [4.375, 3.482, 4.805], [7.234, 8.686, 7.866], [7.938, 0.191, 3.757], [7.75, 7.534, 5.361], [3.593, 2.799, 1.492], [0.798, 0.804, 7.147], [9.023, 3.035, 7.531], [0.964, 2.519, 1.693], [1.507, 4.354, 5.161], [5.198, 6.673, 1.839], [5.208, 8.759, 5.601]], "O": [[4.976, 1.307, 6.593], [2.522, 0.458, 0.562], [1.743, 5.461, 1.212], [1.828, 0.348, 3.213], [1.197, 8.339, 2.971], [2.652, 1.738, 5.689], [2.717, 7.993, 0.697], [0.454, 8.691, 7.622], [3.525, 5.134, 8.159], [10.433, 6.661, 4.7], [1.627, 3.264, 7.623], [1.833, 6.682, 6.479], [3.561, 6.201, 4.624], [3.098, 8.245, 8.218], [5.068, 9.225, 0.172], [5.236, 4.368, 0.006], [9.179, 0.096, 8.728], [10.408, 1.776, 9.899], [5.688, 6.978, 9.788], [10.22, 5.416, 7.023], [2.907, 4.725, 2.906], [9.999, 9.633, 5.293], [5.518, 1.75, 0.544], [3.557, 8.8, 3.396], [7.923, 4.842, 6.222], [7.695, 2.956, 10.417], [6.167, 9.024, 2.445], [1.952, 9.404, 5.432], [5.538, 3.281, 8.069]], "Si": [[0.664, 5.749, 5.763], [2.295, 3.825, 1.575], [9.114, 0.469, 4.941], [2.112, 9.428, 3.807], [8.398, 2.53, 6.006], [8.824, 4.763, 7.609], [0.702, 9.788, 6.495], [5.965, 3.781, 4.127], [6.77, 1.027, 4.695], [0.526, 5.862, 0.114], [3.079, 4.609, 4.532], [2.119, 4.508, 8.71], [6.426, 5.514, 2.412], [5.159, 3.225, 1.165], [1.337, 0.801, 1.703], [0.418, 3.072, 0.146], [8.623, 7.188, 1.352], [0.034, 8.601, 1.808], [5.228, 1.696, 8.158], [4.246, 1.811, 5.225], [7.0, 1.482, 10.427], [7.02, 6.018, 5.563], [6.577, 8.151, 6.446], [5.903, 7.916, 0.75]], "Zr": [[3.223, 6.848, 2.297], [3.949, 7.322, 6.352], [5.494, 5.115, 8.749], [3.353, 9.351, 9.985]]}}, "structure_relaxed_by_dft": {"cubic_cell_side_angstrom": 10.545, "positions_angstrom": {"Al": [[9.995, 1.573, 8.162], [3.293, 1.949, 10.448], [8.249, 4.565, 0.042], [0.978, 2.666, 5.705], [7.719, 9.831, 2.163], [9.25, 7.922, 4.47], [9.478, 0.269, 10.492], [5.171, 9.444, 3.86], [7.354, 7.394, 9.15], [2.409, 1.582, 7.531], [7.615, 10.421, 7.915], [1.5, 7.358, 8.053]], "N": [[7.027, 2.72, 4.929], [5.813, 6.472, 6.785], [6.524, 0.934, 8.858], [7.869, 0.749, 6.197], [6.412, 5.43, 4.139], [1.264, 5.941, 9.135], [6.032, 3.822, 2.423], [7.585, 8.078, 0.352], [3.666, 1.216, 8.801], [7.923, 0.436, 0.773], [5.15, 0.768, 4.151], [9.863, 2.013, 5.116], [10.075, 4.47, 0.104], [10.28, 7.237, 0.755], [2.033, 3.436, 10.089], [9.034, 8.363, 2.636], [0.171, 10.169, 1.18], [7.903, 5.664, 1.577], [7.939, 5.535, 8.9], [4.373, 3.482, 4.805], [7.214, 8.682, 7.869], [7.942, 0.191, 3.756], [7.753, 7.533, 5.366], [3.584, 2.807, 1.506], [0.81, 0.764, 7.164], [9.007, 3.03, 7.541], [0.96, 2.519, 1.7], [1.51, 4.363, 5.152], [5.19, 6.67, 1.825], [5.202, 8.767, 5.601]], "O": [[4.969, 1.297, 6.582], [2.526, 0.459, 0.57], [1.756, 5.457, 1.2], [1.832, 0.349, 3.216], [1.193, 8.332, 2.979], [2.642, 1.733, 5.671], [2.7, 7.995, 0.7], [0.416, 8.635, 7.594], [3.508, 5.1, 8.112], [10.423, 6.661, 4.683], [1.601, 3.232, 7.597], [1.835, 6.677, 6.462], [3.571, 6.213, 4.617], [3.082, 8.242, 8.207], [5.071, 9.222, 0.17], [5.205, 4.37, 10.54], [9.17, 0.093, 8.728], [10.388, 1.776, 9.901], [5.671, 6.972, 9.754], [10.209, 5.407, 7.008], [2.899, 4.731, 2.914], [10.001, 9.619, 5.273], [5.477, 1.752, 0.52], [3.558, 8.792, 3.393], [7.906, 4.832, 6.224], [7.656, 2.962, 10.424], [6.17, 9.009, 2.457], [1.959, 9.377, 5.435], [5.542, 3.276, 8.047]], "Si": [[0.663, 5.748, 5.747], [2.284, 3.823, 1.591], [9.11, 0.47, 4.943], [2.118, 9.416, 3.808], [8.388, 2.539, 6.011], [8.815, 4.757, 7.61], [0.7, 9.755, 6.495], [5.965, 3.78, 4.125], [6.764, 1.026, 4.69], [0.531, 5.856, 0.108], [3.084, 4.617, 4.541], [2.104, 4.486, 8.688], [6.417, 5.518, 2.403], [5.143, 3.233, 1.164], [1.337, 0.804, 1.704], [0.427, 3.07, 0.147], [8.612, 7.184, 1.348], [0.037, 8.592, 1.806], [5.225, 1.69, 8.146], [4.242, 1.806, 5.214], [6.977, 1.479, 10.417], [7.017, 6.02, 5.558], [6.57, 8.15, 6.443], [5.892, 7.897, 0.73]], "Zr": [[3.212, 6.831, 2.297], [3.943, 7.333, 6.342], [5.47, 5.114, 8.717], [3.349, 9.346, 9.972]]}}, "run_times": ["melt and quench on the learned potential PET-MAD-S 1.6 (with VASP's single points, to correct its pressure), 6 runs (96 to 101 atoms): 6,443 to 6,773 s each on 4 vCPUs (AMD EPYC).", "r²SCAN+rVV10 relaxation in VASP, 6 runs (96 to 101 atoms): 178 to 308 s each on 16 vCPUs (AMD EPYC, Intel Xeon).", "r²SCAN response to a field in VASP, 4 runs (96 to 101 atoms): 464 to 1,075 s each on 16 vCPUs (AMD EPYC, Intel Xeon).", "r²SCAN+rVV10 force constants in VASP, 4 runs (96 to 101 atoms): 458 to 720 s each on 16 vCPUs (AMD EPYC, Intel Xeon).", "r²SCAN+rVV10 elastic constants in VASP, 6 runs (96 to 101 atoms): 455 to 1,204 s each on 16 vCPUs (AMD EPYC, Intel Xeon).", "HSE06 levels in VASP, 4 runs (96 to 101 atoms): 103 to 189 s each on 16 vCPUs (AMD EPYC, Intel Xeon).", "r²SCAN optical spectrum in VASP, 4 runs (96 to 101 atoms): 382 to 549 s each on 16 vCPUs (AMD EPYC, Intel Xeon)."]}